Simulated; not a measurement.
{"formula": "MgTi2O2(PO4)2", "space_group": "P2_1/c", "property": "surface energy and band edges", "of": {"face": "(0 0 1)", "termination": "Ti, with 2 O at 0.16 Å beneath it as cut"}, "method": {"name": "r²SCAN on a slab, with HSE06 for the band edges that are marked so", "program": "dft", "known_error": "In our tests on ten faces, ionisation energies were on average 0.4 eV off in HSE06 and 0.8 in r²SCAN, and up to 1.1 and 1.7 too low (MgO), and seven faces' affinities 0.3 and 0.4 eV off on average, and up to 0.9 and 1.2; the surface energy is untested."}, "notes": ["The band edges are the crystal's own, and leave out the face's states in the gap.", "The cut breaks 11.0 Ti–O (1.90 to 2.20 Å) and 3.7 Mg–O (2.05 Å) bonds per nm², for the two new faces together.", "The slab is bare and stoichiometric. A learned potential (PET-OMat) chose its cut and starting positions, from which r²SCAN relaxed it, with its middle held. A reconstruction may have been missed.", "The remaining notes are on the crystal's structure and ground state.", "In a wide-gap oxide of Ti, V, Nb, Ta, Mo or W, the gap in r²SCAN is typically 0 to 15% below the measured edge of absorption, by our tests."], "caution": "Some of these results are doubtful; see the notes after them.", "structure": {"cell": {"a": 7.36, "b": 7.404, "c": 7.323, "beta": 119.47}, "sites": [["Mg", "2a", 0, 0, 0], ["Ti", "4e", 0.2665, 0.2225, 0.793], ["P", "4e", 0.2444, 0.6216, 0.9947], ["O", "4e", 0.0593, 0.7481, 0.4134], ["O", "4e", 0.2139, 0.0034, 0.3136], ["O", "4e", 0.2313, 0.1607, 1.0015], ["O", "4e", 0.2592, 0.5083, 0.1768], ["O", "4e", 0.443, 0.7336, 0.0716]], "relaxed_in": "r²SCAN", "starting_structure": "a calculated one from the Materials Project", "slab": {"atoms": 90, "thickness_A": 19.1, "surface_cell": {"a": 7.36, "b": 7.4, "gamma": 90.0}}}, "values": {"surface_energy_J_per_m2": 1.28, "ionisation_energy_eV": 7.17, "electron_affinity_eV": 3.47, "ionisation_energy_hse06_eV": 7.95, "electron_affinity_hse06_eV": 2.88, "gap_at_face_eV": 3.24, "empty_surface_states_below_conduction_bottom_eV": 0.45, "tensile_surface_stress_averaged_over_directions_N_per_m": 0.2, "outer_atoms_move_out_from_slab_middle_A": {"Ti": -0.41}}, "ground_state": {"method": "r²SCAN", "program": "dft", "energy_above_hull_meV_per_atom": 0, "magnetic_order": "none"}, "notes_on_the_results": {"notes": ["Relaxing moves O atoms by up to 1.4 Å, so the values are of a face that has rearranged, and may no longer end as it was cut."]}, "run_times": {"this_property": ["The learned potential PET-OMat, first guess at the structure, which DFT may not use (30 atoms): 10 s on 4 vCPUs (AMD EPYC).", "The learned potential PET-OMat, screening and relaxations of candidate slabs, 3 runs (at most 128 atoms): from 4.2 min (1 face) to 22 min (14 faces) on 16 vCPUs (AMD EPYC), summing to 36 min.", "r²SCAN relaxation in a fixed cell, 6 runs (9 k-points, cell with vacuum): from 34 s (60 atoms, 7 steps) to 89 s (90 atoms, 10 steps) on 16 vCPUs (AMD EPYC), summing to 4.8 min.", "r²SCAN single point, 6 runs (9 k-points, cell with vacuum): from 14 s (60 atoms) to 35 s (90 atoms) on 16 vCPUs (AMD EPYC), summing to 2.5 min.", "r²SCAN single point, 6 runs: from 17 s (30 atoms, 36 k-points) to 44 s (60 atoms, 4 k-points, cell with vacuum) on 4 vCPUs (AMD EPYC), summing to 2.9 min.", "r²SCAN single point with band energies, 3 runs (90 atoms, 9 k-points, bands at 16 k-points, cell with vacuum): 61 to 65 s each on 16 vCPUs (AMD EPYC), summing to 3.2 min.", "r²SCAN single point with band energies, 2 runs (30 atoms, bands at 1 k-point): 13 s (20 k-points) and 13 s (3×3×3 k-mesh) on 4 vCPUs (AMD EPYC).", "HSE06 single point with band energies (30 atoms, 20 k-points, bands at 3 k-points): 28 s on 16 vCPUs (AMD EPYC).", "HSE06 single point, 3 runs (60 atoms, 4 k-points, cell with vacuum): 53 to 59 s each on 16 vCPUs (AMD EPYC), summing to 2.8 min.", "Together these used 13 vCPU-hours.", "These runs were for 3 cuts of its faces together."]}}